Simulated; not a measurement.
{"formula": "RbK2GdV2O8", "space_group": "P-3m1", "property": "Mössbauer parameters", "of": {"nucleus": "155Gd"}, "method": {"name": "r²SCAN", "program": "dft", "known_error": "In our tests its isomer shifts missed 17 measured ones by 0.02 mm/s on average, of a range of 0.7."}, "notes": ["The parameters are for atoms at rest. Velocities are for the γ ray of 86.5 keV. The coupling is eQVzz, for the ground level's tabulated quadrupole moment Q of +1270 mb (Stone, IAEA, INDC(NDS)-0833, 2021).", "The isomer shift is against a source in SmPd₃, from the density at the nucleus by a straight line that is fitted to the measured shifts of 17 sites. Thirteen of those sites are in closely related silicides, and none is in an oxide. In our tests on three metals, Vzz was 0.4 to 1.6 times the measured one.", "Spin–orbit coupling is left out, which can move the gradients at and beside Gd. In our tests it moved some heavy elements' by next to nothing, and Bi's in Bi₂Se₃ by over half.", "The gradients are those of the magnetic state, whose order, uneven filling of the orbitals or slight distortion can give a site a gradient or an asymmetry that the structure's symmetry forbids.", "The remaining notes are on the crystal's structure and ground state.", "In a wide-gap oxide of Ti, V, Nb, Ta, Mo or W, the gap in r²SCAN is typically 0 to 15% below the measured edge of absorption, by our tests.", "r²SCAN can choose the wrong magnetic order, or give one to a crystal that really has none."], "caution": "The crystal's structure or ground state is in some doubt; see the notes after the results.", "structure": {"cell": {"a": 5.979, "c": 7.655}, "sites": [["Rb", "1a", 0, 0, 0], ["K", "2d", "1/3", "2/3", 0.3111], ["Gd", "1b", 0, 0, 0.5], ["V", "2d", "1/3", "2/3", 0.7579], ["O", "2d", "1/3", "2/3", 0.9732], ["O", "6i", 0.1767, 0.8233, 0.6778]], "relaxed_in": "r²SCAN", "starting_structure": "a measured one from the Crystallography Open Database"}, "values": {"sites": {"Gd": {"isomer_shift_mm_per_s": 0.49, "quadrupole_coupling_mm_per_s": -2.09, "Vzz_1e21_V_per_m2": -4.74, "asymmetry": 0, "Vzz_axis": "along c"}}}, "ground_state": {"method": "r²SCAN", "program": "dft", "energy_above_hull_meV_per_atom": 2, "magnetic_order": "ferromagnetic", "kind_of_order_is_decided_in_this_method": false}, "notes_on_the_results": {"notes": ["No hyperfine field is given, since in our tests at Eu and Gd its contact part was 3 to 8 times the whole measured field.", "The remaining notes are on the crystal's structure and ground state.", "The magnetic order is undecided, since the lowest states are too close to rank with confidence.", "The gap depends on the order: in r²SCAN and on the same k-points, another state, with opposed spins and no net moment, has a gap that is 0.05 eV wider."]}, "run_times": {"this_property": ["r²SCAN single point with electric field gradients (14 atoms, 288 k-points, spin-polarised): 80 s on 16 vCPUs (Intel Xeon)."]}}